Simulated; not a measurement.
{"formula": "BaMgS2", "space_group": "Pmmn", "property": "relaxed structure and formation energy", "method": {"name": "r²SCAN+rVV10", "program": "dft"}, "notes": ["A learned potential took the relaxation's first steps, and DFT finished it. No distortion of lower symmetry was looked for, except any that an order of spins or orbitals brings, so the crystal may be unstable against one.", "The hull is built from a list of measured and predicted phases of these elements, in the same method. Most of those were relaxed by a learned potential and then loosely by DFT, which in a few left the potential's cell as it was.", "A label such as S1 counts that element's sites, in the structure's order.", "The formation energy is relative to bcc Ba, hcp Mg and orthorhombic S₈.", "Our list of phases has no other structure of this formula, so none was compared.", "The gap in r²SCAN+rVV10 is typically 20 to 30% too narrow, by our tests."], "values": {"formation_energy_eV_per_atom": -2.056, "energy_above_hull_meV_per_atom": 18, "cohesive_energy_eV_per_atom": 4.6, "band_gap_eV": 2.63, "gap_is_direct": true, "least_direct_gap_eV": 2.63, "density_g_per_cm3": 3.72, "volume_Å3_per_atom": 25.18, "magnetic_order": "none", "dimensions_of_bonding": 3, "is_polar": false, "nearest_neighbours_Å": {"Mg–S": 2.47, "Ba–S": 3.09}, "neighbours": {"Ba": "7 S (1 at 3.09, 2 at 3.28 and 4 at 3.29 Å)", "Mg": "5 S (1 at 2.47 and 4 at 2.53 Å) [MgS₅ trigonal bipyramid]", "S1": "1 Mg at 2.47 Å and 5 Ba (1 at 3.09 and 4 at 3.29 Å)", "S2": "4 Mg at 2.53 Å and 2 Ba at 3.28 Å"}, "shortest_distances_of_other_pairs_Å": {"Mg–Mg": 3.68, "Ba–Mg": 3.91}, "lowest_mixture_of_other_formulas": [{"formula": "BaS", "space_group": "Fm-3m", "share_of_atoms": 0.5, "formation_energy_eV_per_atom": -2.448, "structure_is_from": "the Materials Project"}, {"formula": "MgS", "space_group": "Fm-3m", "share_of_atoms": 0.5, "formation_energy_eV_per_atom": -1.699, "structure_is_from": "the Materials Project"}], "energy_above_that_mixture_meV_per_atom": 18}, "structure": {"origin_choice": 2, "cell": {"a": 4.22, "b": 5.037, "c": 9.474}, "sites": [["Ba", "2a", 0.25, 0.25, 0.1738], ["Mg", "2a", 0.25, 0.25, 0.5869], ["S", "2a", 0.25, 0.25, 0.8474], ["S", "2b", 0.25, 0.75, 0.5609]], "relaxed_in": "r²SCAN+rVV10", "before_relaxation": {"source": "a calculated one from the Open Quantum Materials Database", "space_group": "Pmmn", "origin_choice": 2, "cell": {"a": 4.295, "b": 5.053, "c": 9.518}, "sites": [["Ba", "2a", 0.25, 0.25, 0.1751], ["Mg", "2a", 0.25, 0.25, 0.5879], ["S", "2a", 0.25, 0.25, 0.848], ["S", "2b", 0.25, 0.75, 0.557]]}}, "notes_on_the_results": {"notes": ["Through its 7 S, Ba shares faces with 2 Ba, edges with 6 Ba and 5 Mg, and corners with 4 Ba and 3 Mg. Through its 5 S, Mg shares edges with 5 Ba and 4 Mg, and corners with 3 Ba and 4 Mg (Mg–S–Mg 113 to 169°).", "The relaxed crystal is itself among the listed phases, one from OQMD.", "No moments survive from a start with parallel spins.", "The band gap is direct, at Γ."], "on_the_method": {"known_error": "On compounds with a large volume per atom in our tests, it missed measured formation enthalpies by 0.06 eV per atom and volumes by 1.7% on average. Its competing phases and elements may have used any of our builds. Put on one zero, their energies agreed within 0.13 meV per atom in nine of ten, but about one magnetic run in fifty ended in another state."}}, "run_times": {"relaxation_and_ground_state": ["The learned potential PET-MAD, first guess at the structure, which DFT may not use (8 atoms): 11 s on 4 vCPUs (AMD EPYC).", "r²SCAN+rVV10 single point, 2 runs (8 atoms): 10 s (48 k-points, spin-polarised) and 10 s (210 k-points) on 4 vCPUs (AMD EPYC).", "r²SCAN+rVV10 relaxation (8 atoms, 48 k-points, 5 steps): 9 s on 4 vCPUs (AMD EPYC).", "r²SCAN+rVV10 single point with band energies, 2 runs (8 atoms, 48 k-points): 7 s (bands at 4 k-points) and 10 s (bands at 86 k-points) on 4 vCPUs (AMD EPYC).", "Together these used 3.8 vCPU-minutes."]}}